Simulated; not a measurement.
{"material": "Ca on BeTe(110)", "family": "semiconductors under one contact", "design": {"semiconductor": "BeTe", "face": "(110)", "contact": "Ca"}, "name": "Ca on BeTe(110)", "semiconductor": "BeTe", "semiconductor_face": "(110)", "contact": "Ca", "contact_structure": "fcc", "contact_space_group": "Fm-3m", "spin": "none, so any magnetic order is left out", "terminating_element": null, "segregated_element": null, "method": "Periodic cells of alternating semiconductor and contact, each with two interfaces and its own orientation of the contact, which takes the strain. The learned potential PET-MAD chose each cell's endings and arrangement. Our DFT code then relaxed all but the semiconductor's middle in r²SCAN (PAW, 480 eV). A barrier joins r²SCAN's Fermi level to the bulk's HSE06 band edges through the electrostatic potential in that middle, with spin–orbit coupling in the valence edge. It and the interface energy are means of the cell's two interfaces. The interface energy is against the bulk semiconductor and the strained contact, whose strain energy is the learned potential's, at the chemical potentials given, which are in the middle of any range that is left free, and against the pure element for any added atoms. That with no reservoir has each cell at the potentials that favour it least, of those that the two crystals allow. A relaxation has settled once its forces are under 0.12 eV/Å and the next step promises under 0.03 eV, or once they are under 0.35 eV/Å and two steps have gained under 0.03 eV.", "check_against_measurements": {"summary": "The calculated electron barriers were compared with 84 published values, for cleanly laid metals and a few silicides on 16 semiconductors, and their difference between two semiconductors under one contact was 0.42 eV off (root mean square), or 0.38 eV without two partly finished cases. Diamond, SiC, GaN and ZnO were then set aside, as their barriers had been 0.6 to 1.2 eV off in separate checks of changing the contact, and on the other eleven it was 0.30 eV off, against 0.58 eV for predicting none, with barriers that were 0.16 eV too low on average, and nearly 0.4 eV on ZnS, ZnTe and CdTe. The difference between two contacts on one III–V crystal was worse than predicting none, and so was that between two nitrides or other such compounds on Si or Ge. On Ge, counting a later comparison, six of the seven contacts that were calculated under 0.35 eV measure 0.49 to 0.60. The ordered alloys, InAs, GaSb, AlSb, AlP, BP, BAs, BeTe, CdSe, the polar faces of CdS, compound contacts on any of these but Si and Ge, hole barriers, interface energies and the effect of changing the face are unchecked.", "properties": {"electron barrier": {"bar": "missed, with an error in a change of 0.42 eV, against a bar of 0.40 and 1.50 for predicting no change, once two partly finished cases are counted", "least_change_taken_as_resolved": "0.45 eV"}}, "failed": {"a barrier's change between two contacts on one III–V crystal": "an error in a change of 0.22 eV, against a bar of 0.40 and 0.17 for predicting no change", "a barrier's change between two nitrides or other such compounds on Si or Ge": "an error in a change of 0.36 eV, against a bar of 0.40 and 0.26 for predicting no change"}}, "notes": ["every interface is clean and at 0 K; the search lets the outer 3 to 4 Å of each crystal mix, which for a reactive metal can take up most or all of the contact, as that may be only 11 Å thick", "the search is short and can miss the lowest arrangement, and the barriers have no image lowering or band bending", "the k-mesh is shifted to leave out the zone's centre, so states at a band's very edge aren't sampled; a negative barrier means that the Fermi level lies in the band, and its size is rough", "VASP supplied the band edges' small steps from the k-mesh to the true extrema, and the spin–orbit shift"], "caution": "Some of these results are doubtful; see the notes after them.", "electron_barrier_eV": 0.45, "hole_barrier_eV": 1.96, "hse06_band_gap_eV": 2.41, "interface_energy_J_per_m2": -3.48, "interface_energy_with_no_reservoir_J_per_m2": -2.82, "values_are": "means over the cells", "cells_without_a_result": 0, "barrier_standard_error_eV": 0.14, "barrier_standard_error_is": "from the 0.14 eV by which such a contact's cells usually scatter", "chemical_potentials_against_the_elements_eV": {"Be": -0.47, "Te": -0.47, "Ca": 0.0}, "cells": [{"contact_face": "(110)", "contact_strains_percent": [1.7, 1.7], "area_angstrom2": 45.3, "formula": "Be22Ca13Te30", "electron_barrier_eV": 0.45, "hole_barrier_eV": 1.96, "interface_energy_J_per_m2": -3.48, "rough_electron_barriers_at_the_semiconductors_upper_and_lower_faces_from_the_field_in_its_middle_eV": [0.36, 0.54], "k_mesh": [4, 4, 1], "largest_force_eV_per_angstrom": 0.057, "relaxation_settled": true, "thickest_mixed_layer_angstrom": 4.9, "contact_atoms": 13, "contact_atoms_over_3.6_angstrom_from_the_semiconductors": 0, "structure_from_the_learned_potential": {"lattice_angstrom": [[4.002, 5.66, 0.0], [-4.002, 5.66, 0.0], [-1.014, 2.066, 38.815]], "species": ["Ca", "Te", "Te", "Ca", "Te", "Ca", "Ca", "Te", "Te", "Te", "Be", "Be", "Be", "Be", "Te", "Te", "Te", "Te", "Be", "Be", "Te", "Te", "Be", "Be", "Te", "Te", "Be", "Be", "Te", "Te", "Be", "Be", "Te", "Te", "Be", "Be", "Te", "Te", "Be", "Be", "Te", "Te", "Be", "Be", "Te", "Te", "Be", "Be", "Be", "Be", "Te", "Te", "Ca", "Te", "Ca", "Ca", "Te", "Te", "Te", "Ca", "Ca", "Ca", "Ca", "Ca", "Ca"], "cartesian_positions_angstrom": [[-0.783, 4.873, -16.249], [1.061, 1.557, -15.873], [1.049, 8.193, -15.852], [2.988, 4.903, -15.195], [0.374, 4.876, -13.396], [-1.599, 7.284, -13.015], [-1.668, 2.572, -12.918], [0.166, 10.31, -12.335], [2.017, 7.087, -10.036], [-2.04, 7.117, -9.998], [-0.006, 11.274, -10.042], [-0.014, 5.964, -9.576], [1.984, 8.481, -8.0], [-1.976, 8.51, -7.97], [0.007, 9.898, -8.037], [-0.001, 4.211, -8.002], [-2.001, 7.075, -6.004], [2.001, 7.075, -6.004], [-4.002, 5.66, -6.004], [0.0, 5.66, -6.004], [0.0, 9.905, -4.002], [0.0, 4.245, -4.002], [-2.001, 8.49, -4.002], [-2.001, 2.83, -4.002], [-2.001, 7.075, -2.001], [2.001, 7.075, -2.001], [0.0, 0.0, -2.001], [0.0, 5.66, -2.001], [0.0, 9.905, 0.0], [0.0, 4.245, 0.0], [2.001, 2.83, 0.0], [2.001, 8.49, 0.0], [-2.001, 7.075, 2.001], [2.001, 7.075, 2.001], [-4.002, 5.66, 2.001], [0.0, 5.66, 2.001], [0.0, 9.905, 4.002], [0.0, 4.245, 4.002], [2.001, 2.83, 4.002], [-2.001, 2.83, 4.002], [-2.001, 7.075, 6.004], [2.001, 7.075, 6.004], [-4.002, 5.66, 6.004], [0.0, 5.66, 6.004], [0.004, 9.837, 8.012], [0.01, 4.24, 8.031], [-2.061, 8.441, 7.971], [2.074, 8.448, 7.995], [-0.074, 0.54, 9.248], [-0.049, 5.558, 10.051], [-2.034, 6.996, 10.068], [1.943, 7.155, 10.131], [2.613, 4.162, 10.945], [-0.086, 4.545, 12.259], [1.71, 7.061, 13.451], [-2.14, 6.709, 13.451], [-0.126, 9.76, 13.736], [-0.157, 1.961, 15.653], [-0.215, 6.423, 15.906], [1.96, 4.168, 16.502], [-2.233, 4.052, 16.637], [0.088, 1.312, 18.73], [-0.091, 6.971, 18.917], [1.985, 4.408, 20.559], [-2.043, 3.834, 20.584]]}, "structure_relaxed_in_r2scan": {"lattice_angstrom": [[4.002, 5.66, 0.0], [-4.002, 5.66, 0.0], [-0.973, 2.074, 38.755]], "species": ["Ca", "Te", "Te", "Ca", "Te", "Ca", "Ca", "Te", "Te", "Te", "Be", "Be", "Be", "Be", "Te", "Te", "Te", "Te", "Be", "Be", "Te", "Te", "Be", "Be", "Te", "Te", "Be", "Be", "Te", "Te", "Be", "Be", "Te", "Te", "Be", "Be", "Te", "Te", "Be", "Be", "Te", "Te", "Be", "Be", "Te", "Te", "Be", "Be", "Be", "Be", "Te", "Te", "Ca", "Te", "Ca", "Ca", "Te", "Te", "Te", "Ca", "Ca", "Ca", "Ca", "Ca", "Ca"], "cartesian_positions_angstrom": [[-0.782, 4.876, -16.253], [0.99, 1.548, -15.799], [0.985, 8.253, -15.804], [2.931, 4.91, -15.232], [0.368, 4.912, -13.318], [-1.606, 7.32, -13.045], [-1.664, 2.57, -12.98], [0.178, 10.3, -12.289], [2.043, 7.096, -10.021], [-2.026, 7.108, -9.976], [0.008, 11.271, -10.057], [0.011, 5.959, -9.626], [1.995, 8.481, -8.014], [-1.968, 8.507, -7.989], [0.015, 9.901, -8.017], [0.009, 4.223, -7.992], [-2.001, 7.075, -6.004], [2.001, 7.075, -6.004], [-4.002, 5.66, -6.004], [0.0, 5.66, -6.004], [0.0, 9.905, -4.002], [0.0, 4.245, -4.002], [-2.001, 8.49, -4.002], [-2.001, 2.83, -4.002], [-2.001, 7.075, -2.001], [2.001, 7.075, -2.001], [0.0, 0.0, -2.001], [0.0, 5.66, -2.001], [0.0, 9.905, 0.0], [0.0, 4.245, 0.0], [2.001, 2.83, 0.0], [2.001, 8.49, 0.0], [-2.001, 7.075, 2.001], [2.001, 7.075, 2.001], [-4.002, 5.66, 2.001], [0.0, 5.66, 2.001], [0.0, 9.905, 4.002], [0.0, 4.245, 4.002], [2.001, 2.83, 4.002], [-2.001, 2.83, 4.002], [-2.001, 7.075, 6.004], [2.001, 7.075, 6.004], [-4.002, 5.66, 6.004], [0.0, 5.66, 6.004], [-0.004, 9.866, 7.946], [-0.006, 4.245, 8.03], [-2.076, 8.441, 8.018], [2.078, 8.441, 8.024], [-0.072, 0.569, 9.216], [-0.057, 5.597, 10.071], [-2.035, 7.026, 10.053], [1.913, 7.166, 10.103], [2.708, 4.176, 10.971], [-0.037, 4.52, 12.237], [1.721, 7.07, 13.448], [-2.115, 6.659, 13.422], [-0.104, 9.731, 13.799], [-0.118, 1.914, 15.639], [-0.187, 6.386, 15.875], [1.965, 4.16, 16.54], [-2.166, 4.026, 16.676], [0.026, 1.347, 18.756], [-0.117, 6.901, 18.899], [1.924, 4.396, 20.518], [-2.113, 3.826, 20.533]]}}], "notes_on_the_results": {"notes": ["in cell 1 the two interfaces together are rich in the semiconductor's anions, as the search could choose among a face's endings and add atoms; a real contact with fewer to draw on could have another barrier", "in cell 1 none of the contact's atoms is clear of the semiconductor's, so the Fermi level is the reacted layer's, which needn't be a metal", "in its cell the two crystals have mixed, so the interface isn't abrupt: the barrier there is that of the mixed layer found, and not of the contact's own crystal and face, and the interface energy includes the heat of that reaction, as far as this thin cell and short search let it go", "the search could add or remove atoms at the chemical potentials given, as if from a reservoir, and the interface energy includes what that gained; had the two crystals been their only source, with pure elements left over, the same cells would give −2.82 J/m², or less if those elements reacted in turn"]}, "run_times": ["structure search with the learned potential PET-MAD, 4 runs (65 to 137 atoms): 393 to 635 s each on 16 vCPUs (AMD EPYC).", "r²SCAN relaxation in our DFT code (65 atoms): 56 s on 16 vCPUs (AMD EPYC).", "r²SCAN single point in our DFT code (65 atoms): 213 s on 16 vCPUs (AMD EPYC)."]}